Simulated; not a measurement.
{"material": "amorphous SiO₂/largely crystalline HfO₂ with an oxide layer of Li, at 3.6×10¹⁴ cations/cm²", "family": "thinner and thicker dipole layers between amorphous silica and largely crystalline hafnia", "design": {"dopant": "Li", "codopant": null, "share": 50, "cations": 4}, "added_cations_1e14_per_cm2": {"Li": 3.63}, "method": "Learned potentials made this structure. NEP89 quenched the two films, and PET-MAD relaxed them, and then, with every mass set to 25 u, melted the middle of the stack at 5000 K, held it at 3200 K for 4.5 ps, cooled it to 1400 K in 9 ps and then to 100 K, and relaxed it. r²SCAN at 500 eV (PAW, Γ point, dipole correction) then relaxed it for up to 12 steps, towards 0.12 eV/Å. Atoms tagged 0 stayed where the potentials put them, and those tagged 2 moved as one body. The undoped stacks' and crystalline oxides' values were calculated beforehand in the DFT code, with the same PAW files. A threshold shift is the vacuum step of a blank, which is the same stack with a layer of HfO₂, less this stack's. The blank's layer has as many cations as this one. What HSE06 adds to the blank is taken from a blank with eight. No cell was tested for whether bonds still join the silica to the hafnia.", "check_against_measurements": "At this dose the method failed its check. With La, Al and Y, mean shifts from the blank were 0.165 V off, where predicting no shift gives 0.166, though the three came out in the measured order. From the stack with no layer, which wasn't the check's zero, they were 0.05 V off. The measured values were interpolated or scaled from other doses, and the other elements and quantities are unchecked at this one. No measured shift was compared for Li.", "limits": "There is no silicon channel, gate metal or fixed charge, and the layer was put at the interface by hand. The potentials have no explicit long-range electrostatics. PET-MAD's energies favour large dipoles more than r²SCAN's do, so it probably exaggerates differences between layers. The slab's free faces can set its gap. The melt's height is fixed by an assumed volume for each oxide, which the added thickness mostly repeats.", "note": "This is one small glass. Its step scatters from glass to glass by 0.6 to 1.2 V, depending on the layer, so only the mean of many is a prediction. A state's shares are as the DFT code divides it among the atoms, and another division would give other shares.", "zero_of_the_shifts": "The blank only adds HfO₂ to HfO₂, which should shift nothing, yet its vacuum step lies 0.21 ± 0.05 V from that of the stack with no layer, for an unknown cause. So the zero of these shifts is unsure by about that much, and those from the blank were mostly more negative than the measured ones.", "threshold_shift_of_all_cells_V": {"mean": -0.721, "standard_error": 0.085, "cells": 127, "mean_from_the_stack_with_no_layer": -0.509}, "r2SCAN": {"vacuum_step_hafnia_less_silica_eV": -1.738, "slab_gap_eV": 3.818, "highest_filled_state_shares": {"O": 0.93, "Si": 0.03, "Hf": 0.01, "Li": 0.02}, "lowest_empty_state_shares": {"O": 0.4, "Si": 0.0, "Hf": 0.6, "Li": 0.0}, "threshold_shift_V": 0.549, "largest_force_left_eV_per_angstrom": 0.052, "dopants": {"Li": {"effective_coordination_number": 2.94, "oxygen_bond_angstrom": 1.93, "share_of_its_oxygens_on_Si": 0.67, "share_of_its_oxygens_on_Hf": 0.75}}, "Si_O_Si_bridges": 44, "oxygens_on_one_Si": 8, "O_O_bonds": 0}, "structure_from_the_learned_potentials": {"cell_angstrom": [10.5, 10.5, 27.0], "elements": "O O Si O O O O O O O Si O O O Si Si O O Si Si O O Si Si O O Si O Si Si O Si Si Si Si Si O Si Si O Si O Si O O O O O Si O O O O O O Si O O O O O O O Si O O Si O O O O O O Hf Hf Hf O O O Hf O O O O O Hf O O O Hf Hf Hf O O O Hf O O O O O Hf O O O O O O O Hf O O O O Hf O Hf O O Hf Hf O O O Hf O O O O O Hf O Hf Hf Hf Hf O Hf O O O Hf O Hf Li Li O Li Li O", "tags": "101000101101001011110110100000111000111111111010111100001000001000010111221122212111221111121222212112122121221211111212211122222221111211122221111111", "positions_angstrom": [[8.72, 9.123, 9.943], [10.096, 2.97, 6.083], [1.204, 6.622, 11.271], [10.276, 7.886, 8.206], [8.275, 9.634, 7.563], [0.673, 5.413, 7.325], [7.946, 3.477, 10.302], [6.567, 9.819, 5.418], [1.088, 6.212, 9.721], [3.148, 0.111, 14.342], [7.968, 6.648, 6.432], [6.866, 7.865, 15.01], [10.433, 0.871, 7.627], [6.603, 4.826, 8.424], [6.575, 6.889, 11.893], [10.237, 1.318, 6.073], [4.308, 8.044, 14.095], [9.753, 9.818, 12.067], [5.286, 2.634, 11.781], [1.444, 3.779, 11.741], [8.426, 7.992, 5.576], [5.656, 10.352, 13.833], [5.561, 7.05, 14.539], [3.906, 7.888, 7.982], [1.382, 5.341, 12.213], [9.047, 0.356, 5.448], [1.273, 0.52, 8.458], [5.052, 3.951, 6.602], [8.095, 9.594, 5.95], [8.754, 8.41, 8.515], [5.482, 3.933, 10.794], [3.867, 8.326, 11.028], [3.262, 2.457, 9.858], [2.573, 0.771, 5.919], [4.541, 2.48, 7.053], [5.128, 10.182, 6.083], [2.518, 7.542, 11.426], [9.775, 10.278, 10.482], [9.314, 8.271, 12.538], [7.708, 8.022, 12.243], [6.788, 4.534, 10.025], [5.253, 7.556, 11.29], [4.248, 9.651, 13.598], [2.608, 3.761, 10.549], [4.355, 9.202, 16.444], [2.347, 10.496, 7.354], [4.741, 2.826, 13.301], [4.578, 6.407, 7.833], [9.416, 2.943, 9.967], [0.026, 3.462, 10.992], [7.202, 5.902, 10.802], [9.353, 1.309, 10.156], [7.896, 7.128, 8.001], [5.435, 1.147, 6.765], [3.135, 2.264, 6.257], [9.962, 4.317, 7.045], [6.67, 1.875, 12.1], [4.354, 2.448, 8.66], [2.32, 7.533, 7.743], [6.473, 6.124, 6.075], [8.878, 5.3, 6.322], [1.109, 0.936, 5.238], [3.938, 8.616, 9.435], [0.96, 6.769, 8.218], [9.624, 3.639, 8.492], [4.681, 8.892, 6.968], [5.628, 5.337, 7.225], [1.953, 1.722, 9.261], [3.78, 10.468, 5.159], [10.319, 7.334, 11.699], [8.052, 0.604, 14.513], [0.709, 10.062, 9.684], [5.818, 5.732, 19.83], [7.073, 2.23, 21.412], [8.648, 3.783, 16.341], [5.861, 2.413, 17.706], [8.541, 5.734, 20.017], [5.819, 2.23, 19.83], [5.781, 0.481, 21.786], [3.084, 7.374, 16.533], [5.779, 7.486, 21.786], [7.511, 9.64, 16.949], [3.842, 9.61, 12.015], [10.025, 0.5, 18.164], [0.526, 3.982, 21.778], [9.657, 7.482, 20.305], [9.804, 7.57, 18.066], [2.356, 2.367, 16.362], [5.161, 1.829, 15.91], [6.455, 1.829, 14.095], [8.802, 0.557, 16.291], [7.075, 9.228, 21.412], [4.52, 7.374, 18.205], [3.293, 2.233, 20.026], [5.821, 9.227, 19.828], [9.656, 3.982, 20.304], [0.527, 0.481, 21.779], [7.729, 1.961, 17.253], [8.543, 9.231, 20.018], [4.087, 1.732, 11.065], [7.042, 7.249, 17.569], [4.405, 7.485, 20.316], [10.071, 2.236, 16.099], [8.222, 7.48, 21.835], [2.968, 3.982, 21.838], [7.104, 4.301, 17.523], [5.78, 3.984, 21.787], [4.623, 4.0, 18.183], [8.22, 3.982, 21.83], [1.818, 9.231, 21.412], [10.282, 3.962, 18.061], [0.526, 7.482, 21.779], [9.457, 8.072, 14.124], [1.932, 5.704, 16.304], [5.74, 5.716, 17.708], [9.914, 9.344, 16.176], [0.859, 2.085, 17.656], [0.569, 5.726, 19.822], [9.354, 5.783, 16.238], [1.819, 5.73, 21.41], [7.074, 5.732, 21.411], [1.862, 7.474, 18.142], [4.898, 0.558, 18.154], [7.565, 3.395, 14.811], [9.656, 0.483, 20.306], [3.291, 9.234, 20.026], [2.967, 0.482, 21.841], [3.292, 5.734, 20.024], [0.566, 2.23, 19.824], [8.222, 0.48, 21.833], [4.407, 0.483, 20.317], [1.82, 8.726, 15.932], [8.55, 7.754, 16.174], [0.789, 9.198, 17.694], [5.826, 9.058, 17.736], [4.407, 3.984, 20.315], [1.753, 2.888, 13.007], [3.503, 0.644, 16.286], [4.913, 6.214, 15.806], [0.568, 9.227, 19.824], [8.539, 2.231, 20.018], [1.82, 2.231, 21.41], [2.965, 7.482, 21.839], [0.485, 5.889, 17.636], [2.14, 3.5, 14.754], [7.264, 9.462, 13.847], [6.058, 6.168, 13.271], [0.537, 9.03, 14.637], [3.11, 1.68, 13.005], [2.05, 0.31, 17.752]]}, "structure_after_r2SCAN": {"cell_angstrom": [10.5, 10.5, 27.0], "elements": "O O Si O O O O O O O Si O O O Si Si O O Si Si O O Si Si O O Si O Si Si O Si Si Si Si Si O Si Si O Si O Si O O O O O Si O O O O O O Si O O O O O O O Si O O Si O O O O O O Hf Hf Hf O O O Hf O O O O O Hf O O O Hf Hf Hf O O O Hf O O O O O Hf O O O O O O O Hf O O O O Hf O Hf O O Hf Hf O O O Hf O O O O O Hf O Hf Hf Hf Hf O Hf O O O Hf O Hf Li Li O Li Li O", "tags": "101000101101001011110110100000111000111111111010111100001000001000010111221122212111221111121222212112122121221211111212211122222221111211122221111111", "positions_angstrom": [[8.725, 9.152, 9.934], [10.096, 2.97, 6.083], [1.306, 6.67, 11.262], [10.276, 7.886, 8.206], [8.275, 9.634, 7.563], [0.673, 5.413, 7.325], [7.98, 3.546, 10.314], [6.567, 9.819, 5.418], [1.153, 6.243, 9.725], [3.378, 0.29, 14.308], [7.968, 6.648, 6.432], [7.09, 8.058, 14.987], [10.433, 0.871, 7.627], [6.603, 4.826, 8.424], [6.704, 6.98, 11.865], [10.237, 1.318, 6.073], [4.53, 8.217, 14.083], [9.828, 9.894, 12.034], [5.339, 2.753, 11.771], [1.479, 3.823, 11.711], [8.426, 7.992, 5.576], [5.861, 10.513, 13.732], [5.792, 7.235, 14.516], [3.906, 7.888, 7.982], [1.44, 5.38, 12.2], [9.047, 0.356, 5.448], [1.273, 0.52, 8.458], [5.052, 3.951, 6.602], [8.095, 9.594, 5.95], [8.754, 8.41, 8.515], [5.508, 4.057, 10.792], [3.962, 8.376, 11.031], [3.271, 2.474, 9.858], [2.573, 0.771, 5.919], [4.541, 2.48, 7.053], [5.128, 10.182, 6.083], [2.634, 7.565, 11.465], [9.786, 10.311, 10.446], [9.446, 8.351, 12.516], [7.848, 8.089, 12.233], [6.832, 4.605, 10.021], [5.375, 7.647, 11.277], [4.447, 9.811, 13.546], [2.609, 3.805, 10.488], [4.637, 9.43, 16.386], [2.347, 10.496, 7.354], [4.854, 2.954, 13.307], [4.578, 6.407, 7.833], [9.433, 2.978, 9.975], [0.044, 3.495, 11.006], [7.289, 5.983, 10.761], [9.369, 1.343, 10.141], [7.896, 7.128, 8.001], [5.435, 1.147, 6.765], [3.135, 2.264, 6.257], [9.962, 4.317, 7.045], [6.749, 2.016, 12.035], [4.354, 2.448, 8.66], [2.32, 7.533, 7.743], [6.473, 6.124, 6.075], [8.878, 5.3, 6.322], [1.109, 0.936, 5.238], [3.964, 8.62, 9.432], [0.96, 6.769, 8.218], [9.624, 3.639, 8.492], [4.681, 8.892, 6.968], [5.628, 5.337, 7.225], [1.973, 1.692, 9.299], [3.78, 10.468, 5.159], [10.438, 7.413, 11.68], [8.25, 0.775, 14.46], [0.711, 10.05, 9.663], [6.16, 5.967, 19.758], [7.415, 2.465, 21.339], [8.945, 3.993, 16.195], [6.185, 2.652, 17.63], [8.883, 5.969, 19.944], [6.16, 2.466, 19.757], [6.123, 0.716, 21.714], [3.361, 7.59, 16.481], [6.121, 7.722, 21.714], [7.807, 9.864, 16.892], [3.95, 9.685, 11.99], [10.328, 0.726, 18.082], [0.868, 4.218, 21.706], [9.999, 7.717, 20.232], [10.103, 7.813, 17.99], [2.657, 2.594, 16.299], [5.478, 2.032, 15.852], [6.675, 2.009, 14.023], [9.08, 0.782, 16.202], [7.417, 9.464, 21.339], [4.818, 7.609, 18.142], [3.635, 2.468, 19.954], [6.163, 9.462, 19.756], [9.997, 4.217, 20.231], [0.869, 0.717, 21.706], [8.06, 2.209, 17.204], [8.885, 9.466, 19.946], [4.132, 1.833, 11.093], [7.334, 7.471, 17.524], [4.747, 7.72, 20.244], [10.371, 2.449, 15.994], [8.564, 7.715, 21.762], [3.309, 4.217, 21.766], [7.37, 4.532, 17.33], [6.121, 4.22, 21.714], [4.94, 4.223, 18.13], [8.562, 4.217, 21.758], [2.16, 9.466, 21.339], [10.584, 4.182, 17.989], [0.867, 7.717, 21.706], [9.649, 8.199, 14.1], [2.204, 5.923, 16.236], [6.04, 5.944, 17.648], [10.196, 9.579, 16.078], [1.146, 2.312, 17.567], [0.911, 5.961, 19.75], [9.634, 6.002, 16.177], [2.161, 5.965, 21.338], [7.416, 5.967, 21.339], [2.158, 7.708, 18.085], [5.204, 0.79, 18.085], [7.863, 3.561, 14.684], [9.998, 0.718, 20.233], [3.632, 9.47, 19.953], [3.308, 0.718, 21.768], [3.633, 5.969, 19.952], [0.908, 2.465, 19.752], [8.564, 0.716, 21.761], [4.749, 0.718, 20.245], [2.086, 8.92, 15.856], [8.824, 7.976, 16.125], [1.076, 9.427, 17.606], [6.117, 9.284, 17.664], [4.749, 4.22, 20.242], [1.841, 2.944, 12.971], [3.799, 0.867, 16.23], [5.16, 6.407, 15.786], [0.91, 9.462, 19.751], [8.881, 2.466, 19.945], [2.162, 2.467, 21.338], [3.307, 7.717, 21.767], [0.768, 6.111, 17.556], [2.436, 3.665, 14.645], [7.461, 9.645, 13.808], [6.23, 6.292, 13.272], [0.778, 9.174, 14.562], [3.212, 1.769, 12.962], [2.346, 0.53, 17.671]]}, "run_times": ["melt and quench of 2 cells with the learned potential PET-MAD, 64 runs (150 atoms): 2,123 to 4,184 s each on 4 vCPUs (AMD EPYC, Intel Xeon).", "r²SCAN relaxation, 127 runs (150 atoms): 63 to 584 s each on 16 vCPUs (AMD EPYC, Intel Xeon).", "HSE06 single point, 4 runs (150 atoms): 293 to 664 s each on 16 vCPUs (AMD EPYC)."]}